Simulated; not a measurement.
{"formula": "Ca5Cd3", "space_group": "P4/mmm", "property": "optical response and colour of a metal", "method": {"name": "r²SCAN", "program": "dft", "known_error": "In our tests on 21 metals, its reflectance near 633 nm missed the measured one by 4 percentage points in the median, but by 19 to 28 in copper, TiN and AuAl₂, and in an earlier test by 38 in VN."}, "notes": ["The spectrum is that of independent particles, without local fields or spin–orbit coupling. The free electrons' damping isn't calculated, but taken as 0.1 eV. The transitions between bands are smeared by 0.1 eV, and their lifetimes, which would smooth peaks and dips, are left out.", "A reflectance is a flat surface's at normal incidence, and the colour is that of its mirror reflection in daylight. They and ε are means over polarisations. The film is free-standing and has that mean ε, and the sunlight is AM1.5G. The sphere is far smaller than the wavelength, and a value for a range is a mean over photon energy.", "The lowest plasmon is taken as the first energy at which ε₁ rises through zero with an ε₂ under 2, or under 5 if that zero is sharp. The strongest peak of energy loss can lie far higher. Over 8 eV ε₁ often grazes zero, so the plasmon can be many eV wide, and another zero could have counted. Its energy hasn't been tested against measurement."], "values": {"unscreened_plasma_energy_of_free_electrons_eV": 4.8, "least_unscreened_plasma_energy_over_polarisations_eV": 4.63, "polarisation_of_plasmon_and_onset": "none, as they are those of the mean ε", "lowest_plasmon_eV": 8.64, "interband_onset_eV": null, "reflectance_percent": {"450 nm": 42, "550 nm": 59, "633 nm": 81, "650 nm": 82}, "permittivity_at_633_nm": {"ε1": -8.9, "ε2": 3.5}, "interband_ε2": {"0.5 eV": 41, "0.75 eV": 33, "1 eV": 19, "1.25 eV": 15, "1.5 eV": 11, "2 eV": 3.0, "3 eV": 5.0, "5 eV": 2.7}, "plasmonic_quality_−ε1/ε2_at_633_nm": 2.6, "colour_CIELAB": {"L*": 83, "a*": 8, "b*": 20, "C*": 21}, "sunlight_absorbed_by_an_opaque_piece_percent": 28, "daylight_through_a_10_nm_film_percent": 62, "width_of_hyperbolic_range_eV": 0.0, "absorption_of_a_small_sphere_in_water_um2_per_um3": {"400 to 700 nm": 49, "700 to 1350 nm": 4.2}, "mean_interband_ε2_from_800_to_2500_nm": 22}, "structure": {"cell": {"a": 3.846, "c": 17.116}, "sites": [["Ca", "1a", 0, 0, 0], ["Ca", "2g", 0, 0, 0.2184], ["Ca", "2h", 0.5, 0.5, 0.3909], ["Cd", "1b", 0, 0, 0.5], ["Cd", "2h", 0.5, 0.5, 0.1119]], "relaxed_in": "r²SCAN", "starting_structure": "a calculated one from the Alexandria database"}, "ground_state": {"method": "r²SCAN", "program": "dft", "energy_above_hull_meV_per_atom": 3, "magnetic_order": "none"}, "notes_on_the_results": {"notes": ["The free electrons' plasma energy is 4.80 eV (4.9 across c and 4.6 along c). With the transitions between bands, the lowest plasmon lies at 8.64 eV, where the mean ε₁ rises through zero and ε₂, with the free electrons' part, is 0.52.", "Up to 8 eV, the mean ε₂ of the transitions between bands has a local peak of 5.0 at 3.0 eV. It is already over 1 at 0.3 eV, the lowest energy that is looked at, so no onset is given. A clear window, in which it stays under 1 just above the plasmon, is looked for only where the plasmon lies under 5 eV.", "Between 0.5 and 5 eV, a small sphere of it in water absorbs with its most prominent peak at 4.84 eV, where its cross-section for each volume is 117 μm² per μm³ and ε is −1.5 + 2.9i. The sphere's plasmon needs ε₁ near −3.5 and a small ε₂.", "From 3.80 eV to 3.85 eV, ε₁ is negative for one polarisation and positive for another. But to count as hyperbolic it has to be larger in size than ε₂ in both, and no such range is 0.05 eV wide. Within that stretch it comes nearest at 3.84 eV, where ε is −1.0 + 3.6i across c and 0.03 + 4.4i along c."]}, "run_times": {"this_property": ["r²SCAN single point with independent-particle optics (8 atoms, 256 k-points, 128-point k-mesh for the optics, 152 bands, k·p interpolation between the k-points): 1.9 min on 4 vCPUs (Intel Xeon)."]}}